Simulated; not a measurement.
{"formula": "Rb2CeAcTe4", "space_group": "P2/m", "property": "electric field gradients and quadrupole couplings", "method": {"name": "r²SCAN+rVV10", "program": "dft", "known_error": "In our tests on 74 crystals, none a known magnet or with a U, 83 quadrupole couplings lay typically 10% from the measured ones, but small ones can be far off, and in four salts with nearly degenerate d orbitals Fe's Mössbauer splittings were mostly 1.6 to 3 times too large."}, "notes": ["The gradients are for atoms at rest. Vzz is the tensor's principal value of largest size. A coupling is the size of eQVzz/h, for the isotope's tabulated quadrupole moment Q (Stone, IAEA, INDC(NDS)-0833, 2021). A site's number counts its element's sites in the structure's order.", "Spin–orbit coupling is left out, which can move the gradients at and beside Ce and Te. In our tests it moved some heavy elements' by next to nothing, and Bi's in Bi₂Se₃ by over half.", "We haven't compared a gradient at Ac with measurement, so the known error doesn't cover it.", "The gradients are those of the magnetic state, whose order, uneven filling of the orbitals or slight distortion can give a site a gradient or an asymmetry that the structure's symmetry forbids. Where it makes a site's atoms differ, the largest is given. An NQR line leaves out the hyperfine field of that order, which would split it.", "The remaining notes are on the crystal's structure and ground state.", "r²SCAN leaves the 4f electron of trivalent Ce at the Fermi level, which can make an insulator a metal. A partly filled 4f shell has several states in r²SCAN, and a calculation can end in one that is up to 0.1 eV per atom above the lowest.", "r²SCAN+rVV10 can choose the wrong magnetic order, or give one to a crystal that really has none."], "caution": "The crystal's structure or ground state is in some doubt; see the notes after the results.", "values": {"sites": {"Rb1": {"Vzz_1e21_V_per_m2": -2.45, "asymmetry": 0.18, "Vzz_axis": "at 46° to its shortest bond (to Te)", "isotope": "87Rb", "quadrupole_coupling_size_MHz": 7.89, "highest_NQR_line_MHz": 3.97}, "Rb2": {"Vzz_1e21_V_per_m2": -2.11, "asymmetry": 0.19, "Vzz_axis": "at 47° to its shortest bond (to Te)", "isotope": "87Rb", "quadrupole_coupling_size_MHz": 6.82, "highest_NQR_line_MHz": 3.43}, "Ce": {"Vzz_1e21_V_per_m2": null}, "Ac": {"Vzz_1e21_V_per_m2": 5.89, "asymmetry": 0.41}, "Te1": {"Vzz_1e21_V_per_m2": -2.58, "asymmetry": 0.35}, "Te2": {"Vzz_1e21_V_per_m2": 2.5, "asymmetry": 0.65}}}, "structure": {"cell": {"a": 8.248, "b": 4.762, "c": 8.864, "beta": 108.06}, "sites": [["Rb", "1a", 0, 0, 0], ["Rb", "1e", 0.5, 0.5, 0], ["Ce", "1f", 0, 0.5, 0.5], ["Ac", "1g", 0.5, 0, 0.5], ["Te", "2m", 0.2281, 0, 0.7097], ["Te", "2n", 0.253, 0.5, 0.2852]], "relaxed_in": "r²SCAN+rVV10", "starting_structure": "a calculated one from the Alexandria database"}, "ground_state": {"method": "r²SCAN+rVV10", "program": "dft", "energy_above_hull_meV_per_atom": 4, "magnetic_order": "antiferromagnetic"}, "notes_on_the_results": {"notes": ["In 10²¹ V/m², Vzz comes out as +1.53 (asymmetry 0.15) at Ce. That isn't given as a value, since the f shell may be partly filled, and this calculation can't be relied on for which of its orbitals are filled.", "The remaining notes are on the crystal's structure and ground state.", "Beside the open 4f shell of trivalent Ce, the gap in r²SCAN+rVV10 usually opens at the 4f levels, and one of this size was typically a third of HSE06's in our tests."]}, "run_times": {"this_property": ["r²SCAN+rVV10 single point with electric field gradients (16 atoms, 64 k-points, spin-polarised): 62 s on 16 vCPUs (Intel Xeon)."]}}